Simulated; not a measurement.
{"formula": "SrPd2Al", "space_group": "P6_3/mmc", "property": "electric field gradients and quadrupole couplings", "method": {"name": "r²SCAN", "program": "our DFT code", "known_error": "In our tests on 74 crystals, 83 quadrupole couplings of various elements lay typically 10% from the measured ones, and within 25% four times in five, though small ones can be far off."}, "notes": ["The gradients are for atoms at rest. Vzz is the tensor's principal value of largest size. A coupling is the size of eQVzz/h, for the isotope's tabulated quadrupole moment Q (Stone, IAEA, INDC(NDS)-0833, 2021).", "The gradient at Pd is what is left of large parts that cancel. In our repeats of gradients over 0.3 × 10²¹ V/m² that passed our other checks, our DFT code's and VASP's sizes differed by over a quarter at 3 of 36 sites of Pd and 12 of 55 of Pt."], "caution": "Some of these results are doubtful; see the notes after them.", "structure": {"cell": {"a": 4.347, "c": 10.746}, "sites": [["Sr", "2c", "1/3", "2/3", 0.25], ["Pd", "4f", "1/3", "2/3", 0.5517], ["Al", "2a", 0, 0, 0]], "relaxed_in": "r²SCAN", "starting_structure": "a calculated one from the Alexandria database"}, "values": {"sites": {"Sr": {"Vzz_1e21_V_per_m2": -7.7, "asymmetry": 0.0, "isotope": "87Sr", "quadrupole_coupling_size_MHz": 56.8, "highest_NQR_line_MHz": 9.46}, "Pd": {"Vzz_1e21_V_per_m2": 5.62, "asymmetry": 0.0, "isotope": "105Pd", "quadrupole_coupling_size_MHz": 89.6, "highest_NQR_line_MHz": 26.9}, "Al": {"Vzz_1e21_V_per_m2": 3.2, "asymmetry": 0.0, "Vzz_axis": "along c", "isotope": "27Al", "quadrupole_coupling_size_MHz": 11.3, "highest_NQR_line_MHz": 3.4}}}, "ground_state": {"method": "r²SCAN", "program": "our DFT code", "energy_above_hull_meV_per_atom": 23, "magnetic_order": "none"}, "notes_on_the_results": {"notes": ["By Löwdin's projections, Al's p orbital along the axis of Vzz holds 0.70 electrons, and the two across it 0.76 each on average. These counts move charge from anions to cations, so they compare only between sites with like neighbours, and to about 0.03 electron. In our tests an imbalance of under 0.2 electron followed the gradient poorly.", "At Sr and Pd, a coarser mesh of k-points may change the gradient by up to a quarter, or by 0.04 × 10²¹ V/m² where it is small.", "The remaining notes are on the crystal's structure and ground state.", "Another structure of this formula, one from Alexandria in space group Pmmn, lies 13 meV per atom below the crystal."]}, "run_times": {"this_property": ["Our DFT code, r²SCAN single point with electric field gradients (8 atoms, 2,888 k-points): 15 s on 16 vCPUs (Intel Xeon).", "Our DFT code, r²SCAN single point with electric field gradients (8 atoms, 1,350 k-points): 35 s on 4 vCPUs (Intel Xeon).", "Our DFT code, r²SCAN single point (8 atoms, 720 k-points): 29 s on 4 vCPUs (Intel Xeon).", "Together these used 8.3 vCPU-minutes."]}}